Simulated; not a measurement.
{"formula": "Sr(N3)F", "space_group": "P2_1/m", "property": "electric field gradients and quadrupole couplings", "method": {"name": "r²SCAN", "program": "dft", "known_error": "In our tests on 74 crystals, 83 quadrupole couplings of various elements lay typically 10% from the measured ones, and within 25% four times in five, though small ones can be far off."}, "notes": ["The gradients are for atoms at rest. Vzz is the tensor's principal value of largest size. A coupling is the size of eQVzz/h, for the isotope's tabulated quadrupole moment Q (Stone, IAEA, INDC(NDS)-0833, 2021). A site's number counts its element's sites in the structure's order.", "The remaining notes are on the crystal's structure and ground state.", "r²SCAN makes azides too stable beside N₂. So an azide can seem stable though the real one would release energy by giving off N₂.", "The gap in r²SCAN is typically 20 to 30% too narrow, by our tests."], "structure": {"cell": {"a": 5.57, "b": 3.91, "c": 6.723, "beta": 100.08}, "sites": [["Sr", "2e", 0.1685, 0.25, 0.3075], ["N", "2e", 0.1414, 0.25, 0.8831], ["N", "2e", 0.3373, 0.25, 0.8403], ["N", "2e", 0.5307, 0.25, 0.7966], ["F", "2e", 0.8076, 0.25, 0.4714]], "relaxed_in": "r²SCAN", "starting_structure": "a calculated one from the Alexandria database"}, "values": {"sites": {"Sr": {"Vzz_1e21_V_per_m2": 6.9, "asymmetry": 0.42, "isotope": "87Sr", "quadrupole_coupling_size_MHz": 50.9, "highest_NQR_line_MHz": 8.37}, "N1": {"Vzz_1e21_V_per_m2": 4.74, "asymmetry": 0.19, "Vzz_axis": "towards a neighbouring N", "isotope": "14N", "quadrupole_coupling_size_MHz": 2.34, "highest_NQR_line_MHz": 1.87}, "N2": {"Vzz_1e21_V_per_m2": -1.45, "asymmetry": 0.18, "Vzz_axis": "towards a neighbouring N", "isotope": "14N", "quadrupole_coupling_size_MHz": 0.719, "highest_NQR_line_MHz": 0.572}, "N3": {"Vzz_1e21_V_per_m2": 3.74, "asymmetry": 0.19, "Vzz_axis": "towards a neighbouring N", "isotope": "14N", "quadrupole_coupling_size_MHz": 1.85, "highest_NQR_line_MHz": 1.47}, "F": {"Vzz_1e21_V_per_m2": -0.7, "asymmetry": 0.13}}}, "ground_state": {"method": "r²SCAN", "program": "dft", "energy_above_hull_meV_per_atom": 77, "magnetic_order": "none"}, "notes_on_the_results": {"notes": ["By Löwdin's projections, N1's p orbital along the axis of Vzz holds 1.16 electrons, and the two across it 1.35 each on average; N2's p orbital along the axis of Vzz holds 1.12 electrons, and the two across it 1.19 each on average; N3's p orbital along the axis of Vzz holds 1.18 electrons, and the two across it 1.32 each on average. These counts move charge from anions to cations, so they compare only between sites with like neighbours, and to about 0.03 electron. In our tests an imbalance of under 0.2 electron followed the gradient poorly."]}, "run_times": {"this_property": ["r²SCAN single point with electric field gradients (10 atoms, 252 k-points): 12 s on 4 vCPUs (AMD EPYC).", "r²SCAN single point (10 atoms, 252 k-points): 15 s on 4 vCPUs (AMD EPYC).", "Together these used 1.8 vCPU-minutes."]}}